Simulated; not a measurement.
{"formula": "BeS", "space_group": "F-43m", "property": "Seebeck coefficient against doping and temperature", "of": {"carriers": "holes"}, "method": {"name": "Boltzmann equation at a constant relaxation time, on HSE06's bands with spin–orbit coupling, as our own script fitted them to its levels and r²SCAN's", "program": "The DFT code and BoltzTraP2 26.3.1", "known_error": "In our only tests with gaps over 1 eV in r²SCAN, on three oxides and TiCoSb, whose gaps reach 2.2 eV, it fell short of all 14 measured coefficients, typically by a third."}, "notes": ["BoltzTraP2 interpolated the bands from 173 k-points that symmetry leaves distinct, and misses further points near the edges by about 1 meV.", "Each mass is that of one parabolic band with as many holes and the same conductivity or Seebeck coefficient.", "While one sign of carrier conducts, the coefficient depends on how the relaxation time changes with energy, and not on its length. The second set of values has scattering in proportion to the density of states, which in doped crystals missed measurements by more, nearly always falling short, and sometimes had the wrong sign.", "Doping only moves the Fermi level in the static crystal's bands, which is crude at 10²¹ per cm³. Phonon drag and polarons are left out, and whether the crystal can be so doped or so heated isn't calculated.", "The remaining notes are on the crystal's structure and ground state.", "The gap in r²SCAN is typically 20 to 30% too narrow, by our tests."], "caution": "Some of these results are doubtful; see the notes after them.", "values": {"net_doping_per_cm3": [1e+18, 1e+19, 1e+20, 1e+21], "seebeck_coefficient_microvolt_per_K": {"300 K": [557, 361, 185, 65], "600 K": [670, 473, 281, 116], "900 K": [730, 532, 336, 156]}, "seebeck_coefficient_with_scattering_by_density_of_states_microvolt_per_K": {"300 K": [474, 281, 120, 43], "600 K": [595, 398, 214, 80], "900 K": [663, 465, 273, 112]}, "conductivity_over_relaxation_time_1e18_per_ohm_m_s": {"300 K": [0.038, 0.38, 3.7, 38], "600 K": [0.037, 0.37, 3.7, 38], "900 K": [0.037, 0.37, 3.7, 37]}, "fermi_level_below_the_valence_band_top_eV": {"300 K": [-0.1, -0.03, 0.04, 0.2], "600 K": [-0.26, -0.14, -0.01, 0.18], "900 K": [-0.44, -0.26, -0.08, 0.16]}, "conductivity_mass_in_electron_masses": {"300 K": [0.75, 0.75, 0.76, 0.74], "600 K": [0.76, 0.76, 0.76, 0.75], "900 K": [0.76, 0.75, 0.75, 0.75]}, "seebeck_mass_in_electron_masses": {"300 K": [1.6, 1.7, 1.8, 2.2], "600 K": [2.0, 2.0, 2.0, 2.2], "900 K": [2.1, 2.1, 2.1, 2.1]}, "highest_power_factor_over_relaxation_time_1e10_W_per_m_K2_s": {"300 K": 17, "600 K": 51, "900 K": 90}, "doping_at_that_power_factor_per_cm3": {"300 K": 6e+20, "600 K": 9e+20, "900 K": 1e+21}, "seebeck_coefficient_at_that_power_factor_microvolt_per_K": {"300 K": 88, "600 K": 125, "900 K": 156}, "with_a_coefficient_of_at_least_100_microvolt_per_K": {"highest_power_factor_over_relaxation_time_1e10_W_per_m_K2_s": {"300 K": 17}, "doping_at_that_power_factor_per_cm3": {"300 K": 4e+20}, "seebeck_coefficient_at_that_power_factor_microvolt_per_K": {"300 K": 100}}, "gap_of_these_bands_eV": 4.05}, "structure": {"cell": {"a": 4.869}, "sites": [["Be", "4a", 0, 0, 0], ["S", "4c", 0.25, 0.25, 0.25]], "relaxed_in": "r²SCAN", "starting_structure": "a measured one from the Crystallography Open Database"}, "ground_state": {"method": "r²SCAN", "program": "dft", "energy_above_hull_meV_per_atom": 0, "magnetic_order": "none"}, "notes_on_the_results": {"notes": ["The bands are r²SCAN's, corrected by a fit to HSE06's own levels at 64 k-points. Near the edges the fit misses a point that is left out of it by about 1 meV, on average.", "The bands have a gap of 4.05 eV, against a gap of 3.56 eV in r²SCAN with spin–orbit coupling.", "Within 0.3 eV of their top, the valence bands have maxima at Γ (one valley, shared by 2 bands) and at Γ (one valley, 0.10 eV lower).", "The highest power factor is sought among the dopings of 10¹⁷ to 10²¹ per cm³ that give the coefficient the carriers' own sign, and leave the Fermi level within 0.5 eV of the gap. At 900 K it is still rising at one of those limits. At 300 K its coefficient is under 100 μV/K in size, so the carriers' own conduction of heat would leave a poor thermoelectric."]}, "run_times": {"this_property": ["r²SCAN+SOC single point with band energies, 4 runs (2 atoms, 7×7×7 k-mesh): from 3 s (bands at 16 k-points) to 8 s (bands at 87 k-points) on 4 vCPUs, summing to 21 s.", "Gaussian-process model of a hybrid's correction to the bands, 3 runs: 1 s each on 4 vCPUs (Intel Xeon), summing to 3 s.", "HSE06+SOC single point with band energies, 2 runs (2 atoms, 6×6×6 k-mesh, light settings): 51 s (bands at 20 k-points) and 68 s (bands at 28 k-points) on 16 vCPUs (AMD EPYC).", "BoltzTraP2, band interpolation and Boltzmann transport (2 atoms, 8 bands, 173 irreducible k-points): 12 s on 4 vCPUs (Intel Xeon).", "BoltzTraP2, band interpolation and search for valleys (2 atoms, 8 bands, 173 irreducible k-points): 8 s on 4 vCPUs (Intel Xeon).", "Together these used 35 vCPU-minutes."]}}